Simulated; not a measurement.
{"fragment": "C2H5", "formula": "C2H5", "covered_by": "CH2CHCH2*, 3 in the cell, or 2.9 a nm²", "face": "Ru(0001)", "about": "Part of a network of reactions for the thermal atomic layer deposition of Ru on itself. The slab was cut from the crystal at rev-vdW-DF2's lattice (a = 2.711, c = 4.276 Å), and is 6.4 Å thick, with its lowest 50% of atoms held. In rev-vdW-DF2's tests of this slab with Cl, CO and an adatom, a finer k-mesh than the energies' moved an energy of adsorption by up to 0.01 eV (0.5%), a wider cell (where the site was the same) by 0.01 eV (0.6%), and more held layers by 0.07 eV (3.3%), where the percentages are of those energies' mean size.", "method": "Plane-wave PAW DFT in our DFT code. rev-vdW-DF2 made the structures and vibrations, from starts that learned potentials proposed, and r²SCAN+rVV10, optB88-vdW and RPBE are single points on those structures. optB88-vdW is close kin to rev-vdW-DF2, so their agreement shows little. RPBE has no dispersion, so it binds large fragments too weakly, to the slab and to each other. A star marks what is adsorbed. Energies are electronic, with no zero-point energy unless they say so. PET-MAD ran with D3 dispersion. The slab is Ru64, with its lowest 32 atoms held, in a cell of 1.02 nm² by 22.5 Å, with a dipole correction. Its k-mesh is 2×2 shifted for structures and 3×3 shifted for energies, which are extrapolated from a Gaussian smearing of 0.2 eV. Each energy had a search for lower electronic states. rev-vdW-DF2's also tested for a magnet, and the other methods have spin only where it found one. In a bond or a structure the slab's atoms are marked (s) and the layer's (l), and z is from the slab's highest atom under the layer alone. Atoms count as bonded within 1.22 times the sum of their covalent radii plus 0.1 Å, and hollows of different stacking aren't told apart. Wavenumbers are with the slab held still, so by the reduced mass the stretch of a bond to one of its atoms is too low, by up to about half where that atom is much the lighter. The layer is held still too, so the stretch of a heavy atom's bond to one of its light atoms can be several times too low. The layer's copies are spectators, and whatever the equation names is added to them. Every structure has that same count, which stay whole on the slab but are arranged anew, and its energy is taken against the layer alone, as its own search arranged it, which needn't be the lowest way. What is added can squeeze the spectators into the rest of a small cell, which can cost more than on a wide face at this coverage. Only a metal atom that is added, bare or in a complex, may bond to spectators, and not if one of its ligands is their like. Any other bond to one counts as another species, and so as another step. Whether such a layer would form, or last at a process's temperature, isn't tested here.", "the_layer_alone_in_rev-vdW-DF2": {"copies_by_their_bonds": {"C to 1 Ru (×3)": 2, "C to 1 Ru; C to 2 Ru (×2)": 1}}, "known_errors": ["Against 9 binding energies of H, O and small molecules on Ru, Rh and Ir, derived from measurements, the mean absolute error was 0.33 eV (29% of the mean size) in rev-vdW-DF2, 0.49 (43%) in r²SCAN+rVV10, 0.33 (29%) in optB88-vdW and 0.29 (25%) in RPBE. In rev-vdW-DF2, all of them were too strong. RPBE's error is mostly that of NH₃ and two alkanes, which it binds too weakly or not at all. In rev-vdW-DF2, 7 differences between them of over 0.2 eV (0.61 on average) were 25% off, and 100% had the right sign. So rev-vdW-DF2 missed our pass mark (0.2 eV and 25%, with differences under 50% off and 85% right in sign). Trends between faces are barely tested. No measured case had a halogen, a precursor or a large ligand, or was on Mo or a compound.", "That check is of clean faces. Among spectators only two values were checked, water's binding among O on Ru and CO's barrier to burning among O on Rh (with 0.44 of a layer, against the measured 0.5), and the mean absolute error was 0.18 eV (20% of the mean size) in rev-vdW-DF2, 0.33 (37%) in r²SCAN+rVV10, 0.18 (21%) in optB88-vdW and 0.27 (30%) in RPBE. These are too few for a pass.", "A lower arrangement may exist. A fragment that is no step's reactant has seldom had such a start.", "Of 161 random states and tops on covered faces, a search twice as long from another seed found one lower by over 0.1 eV for 29 (18%), by 1.12 eV at most, and only a higher one for 25. It found one for 1 of the 2 that had none.", "In 14 random cases with no spin in the narrower cells, VASP's r²SCAN+rVV10 gave the saddles' heights over their two ends within 0.008 eV of this program's on average (1.0% of their mean size), and 0.04 eV at worst."], "search": "The learned potential PET-MAD relaxed 72 starts, and then 64 changes to the lowest. Some were set aside, as a spectator broke up (10 starts); it bonded to a spectator (3 starts); it broke up (2 starts). Another learned potential relaxed the lowest again. DFT relaxed 5 of the proposed structures.", "reaction": "2 CH4(g) → C2H5* + 1.5 H2(g)", "its_energy_eV": {"covered": {"rev-vdW-DF2": 0.98, "r²SCAN+rVV10": 0.96, "optB88-vdW": 1.01, "RPBE": 2.16, "range": "1.20 eV, 94% of their mean size (0.05 eV without RPBE)", "signs": "agree"}, "clean": {"rev-vdW-DF2": 0.74, "r²SCAN+rVV10": 0.72, "optB88-vdW": 0.82, "RPBE": 1.64}}, "rise_from_the_clean_face_eV": {"rev-vdW-DF2": 0.24, "r²SCAN+rVV10": 0.25, "optB88-vdW": 0.19, "RPBE": 0.53, "range": "0.34 eV, 112% of their mean size (0.06 eV without RPBE)", "signs": "agree"}, "in_rev-vdW-DF2": {"bonded": "C to 2 Ru; H to 1 Ru", "bonded_on_the_clean_face": "C to 3 Ru; H to 1 Ru (×2)", "bonds_to_the_slab_Å": {"C1–Ru(s)": [2.17, 2.49], "H3–Ru(s)": [1.97]}, "own_bonds_Å": {"C1–H2": 1.1, "C1–H3": 1.16, "C1–C4": 1.53, "C4–H5": 1.11, "C4–H6": 1.11, "C4–H7": 1.1}, "bader_charge_e": -0.3, "bader_charges_e": {"C1": -0.23, "H2": -0.01, "H3": -0.06, "C4": 0.03, "H5": -0.02, "H6": -0.01, "H7": -0.01}, "work_function_eV": {"the_layer_alone": 3.92, "with_it": 3.79}, "wavenumbers_cm-1": "96 149 209 218 271 392 562 890 958 969 1152 1227 1346 1374 1409 1427 2364 2850 2909 2926 2989", "to_the_nearest_spectators_Å": ["H2–H(l) 2.06", "H7–H(l) 2.12", "C4–H(l) 2.61"], "structure_Å": "C1 0.00 0.00 1.90; H2 -0.25 -0.96 2.38; H3 1.16 -0.05 1.87; C4 -0.34 1.14 2.86; H5 -0.18 2.14 2.41; H6 0.26 1.09 3.79; H7 -1.40 1.10 3.15; Ru(s) -1.05 0.01 0.00; Ru(s) 1.55 0.02 -0.05; H(l) 0.65 -2.80 2.13; H(l) -3.14 1.86 2.22; H(l) 2.07 2.13 2.62"}, "run_times": ["a search for a fragment's layers with the learned potential PET-MAD (136 atoms): 3,846 s on 16 vCPUs (AMD EPYC).", "anneals by molecular dynamics, and relaxations with a learned potential, and not DFT (88 atoms): 125 s on one shared H100.", "relaxations with a learned potential, and not DFT, 2 runs (88 to 95 atoms): 1 to 2 s each on one shared H100.", "rev-vdW-DF2 relaxation of a slab in our DFT code, 9 runs (88 to 95 atoms): 64 to 305 s each on 16 vCPUs (AMD EPYC, Intel Xeon).", "rev-vdW-DF2 single point on a slab in our DFT code, with a search for lower electronic states, 4 runs (88 to 95 atoms): 33 to 490 s each on 16 vCPUs (AMD EPYC).", "a search for a fragment's poses with the learned potential PET-MAD (71 atoms): 97 s on 16 vCPUs (AMD EPYC).", "a search for a fragment's poses among spectators with the learned potential PET-MAD (95 atoms): 341 s on 16 vCPUs (AMD EPYC).", "r²SCAN+rVV10 single point on a slab in our DFT code, with a search for lower electronic states, 2 runs (88 to 95 atoms): 179 to 437 s each on 16 vCPUs (Intel Xeon).", "optB88-vdW single point on a slab in our DFT code, with a search for lower electronic states, 2 runs (88 to 95 atoms): 41 to 106 s each on 16 vCPUs (AMD EPYC, Intel Xeon).", "RPBE single point on a slab in our DFT code, with a search for lower electronic states, 2 runs (88 to 95 atoms): 55 to 78 s each on 16 vCPUs (Intel Xeon).", "rev-vdW-DF2 force constants of an adsorbate by finite differences in our DFT code, 2 runs (95 atoms): 519 to 523 s each on 16 vCPUs (Intel Xeon)."]}